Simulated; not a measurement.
{"formula": "Zr2VMo3", "space_group": "R-3m", "property": "surface energy and work function", "of": {"face": "(1 0 -1 1)", "terminations": ["VMo2, with Zr at 1.63 Å beneath it as cut", "Zr, with Mo at 0.54 Å beneath it as cut"]}, "method": {"name": "r²SCAN on a slab", "program": "dft", "known_error": "In our r²SCAN tests, work functions were 0.2 eV too low on average and up to 0.7 (37 faces of 16 crystals), and five elements' mean surface energies within 21% of measurement; compounds' are untested."}, "notes": ["The surface stress is rough: in our test on one face of a metal, it went from 0.8 to 1.9 N/m with the mesh and the thickness.", "The slab's two sides differ, so its energy and stress are their means, and any pair of numbers is in the order of the terminations.", "The slab is bare and stoichiometric. A learned potential (PET-OMat) chose its cut and starting positions, from which r²SCAN relaxed it, with its middle held. A reconstruction may have been missed, and no other thickness was tried."], "structure": {"cell": {"a": 5.317, "c": 13.082}, "sites": [["Zr", "6c", 0, 0, 0.375], ["V", "3a", 0, 0, 0], ["Mo", "9d", 0.5, 0, 0.5]], "relaxed_in": "r²SCAN", "starting_structure": "a calculated one from the Alexandria database", "slab": {"atoms": 24, "thickness_A": 17.4, "surface_cell": {"a": 5.32, "b": 5.33, "gamma": 119.9}}}, "values": {"mean_surface_energy_J_per_m2": 2.75, "work_function_eV": [4.49, 3.37], "mean_tensile_surface_stress_averaged_over_directions_N_per_m": 2.2, "outer_atoms_move_out_from_slab_middle_A": [{"Mo": -0.08, "V": -0.16}, {"Zr": -0.15}]}, "ground_state": {"method": "r²SCAN", "program": "dft", "energy_above_hull_meV_per_atom": 0, "magnetic_order": "none"}, "notes_on_the_results": {"notes": ["The cut breaks 24.4 Zr–Mo (3.12 to 3.13 Å), 12.2 Zr–V (3.12 Å), 8.1 Mo–Mo (2.66 Å), 4.1 V–Mo (2.67 Å) and 4.1 Zr–Zr (3.26 Å) bonds per nm², for the two new faces together.", "Another cut of this face gives 2.86 J/m²."]}, "run_times": {"this_property": ["The learned potential PET-OMat, first guess at the structure, which DFT may not use (6 atoms): 9 s on 4 vCPUs (AMD EPYC).", "The learned potential PET-OMat, screening and relaxations of candidate slabs, 4 runs (at most 112 atoms): from 37 s (1 face) to 2.1 min (12 faces) on 16 vCPUs, summing to 4.5 min.", "r²SCAN relaxation in a fixed cell, 6 runs (cell with vacuum): from 26 s (24 atoms, 49 k-points, 6 steps) to 2.0 min (48 atoms, 28 k-points, 7 steps) on 16 vCPUs (AMD EPYC), summing to 7.4 min.", "r²SCAN single point, 9 runs: from 27 s (24 atoms, 121 k-points, cell with vacuum) to 90 s (48 atoms, 66 k-points, cell with vacuum) on 16 vCPUs, summing to 9.8 min.", "r²SCAN single point, 3 runs (6 atoms): from 39 s (1,815 k-points) to 3.3 min (2,178 k-points) on 4 vCPUs, summing to 6.6 min.", "Together these used 6.2 vCPU-hours.", "These runs were for 6 cuts of its faces together."]}}